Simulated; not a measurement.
{"formula": "ScZrCoIr", "space_group": "F-43m", "property": "magnetic moments under pressure", "method": {"name": "r²SCAN, from cells of slightly less and more volume with the shape and atoms relaxed, at 0 K", "program": "dft", "known_error": "In our tests of r²SCAN on three strongly magnetic metals, the net moment's fall with pressure was within 12% of the measured one in two of them, but three times too small in YFe₂, and in 29 crystals whose d ln m/d ln V was 1 or more, another meta-GGA found no magnetic order in half, and typically differed by a factor of two in the rest."}, "notes": ["The values leave out spin–orbit coupling.", "The remaining notes are on the crystal's structure and ground state.", "r²SCAN can give a metal moments that are too large, or that the real one lacks, and can choose the wrong order."], "structure": {"cell": {"a": 6.455}, "sites": [["Sc", "4a", 0, 0, 0], ["Zr", "4b", 0.5, 0.5, 0.5], ["Co", "4c", 0.25, 0.25, 0.25], ["Ir", "4d", 0.75, 0.75, 0.75]], "relaxed_in": "r²SCAN", "starting_structure": "a calculated one from the Alexandria database"}, "values": {"log_moment_slope_with_log_volume": 1.23, "hydrostatic_bulk_modulus_GPa": 157}, "ground_state": {"method": "r²SCAN", "program": "dft", "energy_above_hull_meV_per_atom": 0, "magnetic_order": "ferromagnetic"}, "notes_on_the_results": {"notes": ["With 2% less and more volume (steps of 0.02 in ln V), and the shape and atoms relaxed, in the same magnetic order, the pressure changes by +3.27 and −3.01 GPa, which is a bulk modulus of 157 GPa.", "The integral of the spin density's size, which is 0.62 μB per atom, changes by −2.52% when squeezed and by +2.41% when stretched, so d ln m/d ln V is 1.23. The net moment changes by −0.002 and +0.003 μB per formula unit."]}, "run_times": {"this_property": ["r²SCAN relaxation in a fixed cell, 3 runs (4 atoms, 15×15×15 k-mesh, spin-polarised, 1 step): 11 to 12 s each on 16 vCPUs (Intel Xeon), summing to 35 s."]}}